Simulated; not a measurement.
{"formula": "Y7Rh3", "space_group": "P6_3mc", "property": "surface energy and work function", "of": {"face": "(0 0 0 1)", "terminations": ["3 Y, with 3 Y at 1.14 Å and 3 Rh at 1.61 Å beneath it as cut", "Y, with 3 Rh at 1.37 Å beneath it as cut"]}, "method": {"name": "r²SCAN on a slab", "program": "dft", "known_error": "In our r²SCAN tests on four faces of Fe and Ni, work functions were 0.25 to 1.0 eV too low, and Fe's mean surface energy matched measurement; other magnets' are untested."}, "notes": ["The slab was started in the crystal's magnetic order, and no other was tried at the face.", "The surface stress is rough: in our test on one face of a metal, it went from 0.8 to 1.9 N/m with the mesh and the thickness.", "The cut parts a slightly buckled plane of atoms, and a face that ends in the whole plane can have very different values.", "The cut breaks 14.4 Y–Y (3.42 to 3.67 Å) and 10.8 Y–Rh (2.86 to 3.48 Å) bonds per nm², for the two new faces together.", "The slab's two sides differ, so its energy and stress are their means, and any pair of numbers is in the order of the terminations.", "The slab is bare and stoichiometric. A learned potential (PET-OMat) chose its cut and starting positions, from which r²SCAN relaxed it, with its middle held. A reconstruction may have been missed, and no other thickness was tried.", "The remaining notes are on the crystal's structure and ground state.", "A real form can lie above another if it is made at high pressure or temperature. DFT can also misrank two forms, as r²SCAN puts rutile above anatase, and hcp Co above bcc."], "caution": "The crystal's structure or ground state is in some doubt; see the notes after the results.", "structure": {"cell": {"a": 9.823, "c": 6.229}, "sites": [["Y", "2b", "1/3", "2/3", 0], ["Y", "6c", 0.1246, 0.8754, 0.2037], ["Y", "6c", 0.4582, 0.5418, 0.5208], ["Rh", "6c", 0.1892, 0.8108, 0.7798]], "relaxed_in": "r²SCAN", "starting_structure": "a calculated one from the Materials Project", "slab": {"atoms": 40, "thickness_A": 12.5, "surface_cell": {"a": 9.82, "b": 9.82, "gamma": 120.0}}}, "values": {"mean_surface_energy_J_per_m2": 1.07, "work_function_eV": [2.73, 2.92], "mean_tensile_surface_stress_averaged_over_directions_N_per_m": 0.3, "outer_atoms_move_out_from_slab_middle_A": [{"Y": 0.02}, {"Y": -0.42}]}, "ground_state": {"method": "r²SCAN", "program": "dft", "energy_above_hull_meV_per_atom": 6, "magnetic_order": "ferromagnetic"}, "notes_on_the_results": {"notes": ["Another cut of this face gives 1.11 J/m², as the mean of its two sides.", "The remaining notes are on the crystal's structure and ground state.", "The crystal lies 6 meV per atom above another structure of this formula, one built by analogy with a form of Pr₇Ru₃, in space group Pnma.", "DFT often gives a metal weak moments that the real one lacks, so this one's may not be real."]}, "run_times": {"this_property": ["The learned potential PET-OMat, first guess at the structure, which DFT may not use (20 atoms): 8 s on 4 vCPUs (AMD EPYC).", "The learned potential PET-OMat, screening and relaxations of candidate slabs, 3 runs (at most 96 atoms): from 59 s (1 face) to 6.2 min (11 faces) on 16 vCPUs (AMD EPYC), summing to 8.9 min.", "r²SCAN relaxation in a fixed cell, 3 runs (spin-polarised, cell with vacuum): from 9 s (40 atoms, 16 k-points, 5 steps) to 23 s (60 atoms, 16 k-points, 6 steps) on one H100 GPU, summing to 46 s.", "r²SCAN single point, 3 runs (spin-polarised): from 3.7 min (20 atoms, 432 k-points) to 8.1 min (40 atoms, 54 k-points, cell with vacuum) on 16 vCPUs, summing to 18 min.", "r²SCAN single point, 2 runs (spin-polarised): 8 s (40 atoms, 36 k-points, cell with vacuum) and 13 s (20 atoms, 468 k-points) on one H100 GPU.", "r²SCAN single point (60 atoms, 36 k-points, spin-polarised, cell with vacuum): 7.5 min on 32 vCPUs (AMD EPYC).", "r²SCAN relaxation in a fixed cell (80 atoms, 12 k-points, spin-polarised, cell with vacuum, 6 steps): 13 min on 32 vCPUs (AMD EPYC).", "r²SCAN relaxation in a fixed cell (60 atoms, 16 k-points, spin-polarised, cell with vacuum, 6 steps): 14 min on 16 vCPUs (AMD EPYC).", "r²SCAN single point, 3 runs (spin-polarised): from 4.3 min (40 atoms, 264 k-points) to 24 min (80 atoms, 24 k-points, cell with vacuum) on 16 vCPUs (AMD EPYC), summing to 46 min.", "Together these used 34 vCPU-hours and 67 s of an H100.", "These runs were for 5 cuts of its faces together."]}}